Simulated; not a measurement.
{"formula": "MoNi3", "space_group": "Pmmn", "property": "lattice thermal conductivity", "of": {"temperature_K": 300}, "method": {"name": "the phonons' Boltzmann equation with three-phonon, four-phonon and isotope scattering but none by electrons, and wave-like tunnelling between branches, on forces from r²SCAN", "program": "The DFT code, phono3py 4.13 and FourPhonon 1.3, with our own scripts for the force constants", "known_error": "In our test on six metals, against the lattice's part in published calculations that have the electrons' scattering, three came within 15% and three were about 2 to 4 times too high, and four carbides and nitrides that we checked for their high values were 4 to 9 times too high."}, "notes": ["The conductivity is a mean over directions, for the perfect lattice as it is at 0 K, whether or not that survives to this temperature.", "The force constants were fitted to the forces in 140 randomly displaced supercells, without the long-range forces of Born charges, which need a gap.", "In r²SCAN the crystal has no gap, or one of under 0.1 eV. Heat that electrons carry, which is most of a good metal's, is left out, and so is their scattering of phonons. In our test, InAs, InSb and black phosphorus, whose calculated gaps are under 0.1 eV, came within 13% of their measured conductivities. Cu, TiC and θ-TaN came within 15% of the lattice's part in published calculations that have that scattering, but W was 4 times as high. Al was about 2 to 3.5 times as high as published even without it. TiN, HfN, TaC and NbC, which were checked for their high values, were 4 to 9 times as high as published lattice parts.", "The strongest bonds set the cubic forces' share, which says little of a loosely held atom.", "The carriers' medians are weighted by the heat that each mode carries, and that of the free path needn't be the product of the other two. These medians follow whichever modes still carry the heat, so more scattering can raise them.", "Branches are counted from the lowest at each wavevector.", "The phonons' mesh has 1,331 wavevectors, and a listed mode's share of the heat is that of all its equivalent wavevectors together. The modes nearest Γ also stand for the longer waves that the mesh misses, so their shares, and those of the lowest frequencies, depend on the mesh.", "Tunnelling between branches is in the conductivity, and is left out of the shares of the heat and of the medians. Tunnelling isn't calculated again for any figure in grains, with one isotope or without four-phonon scattering.", "The grains' walls are taken to scatter every phonon.", "The heat capacity and the diffusivity too are the vibrations' alone.", "The supercells' electrons are smeared by 0.2 eV, which weakens any anomaly that comes from the Fermi surface.", "Wavevectors q are in the reciprocal axes of the conventional cell."], "caution": "The crystal's structure or ground state is in some doubt; see the notes after the results.", "structure": {"origin_choice": 2, "cell": {"a": 4.198, "b": 4.972, "c": 4.422}, "sites": [["Mo", "2a", 0.25, 0.25, 0.1543], ["Ni", "2b", 0.25, 0.75, 0.1666], ["Ni", "4e", 0.25, -0.0014, 0.6596]], "relaxed_in": "r²SCAN", "starting_structure": "a measured one from the Crystallography Open Database"}, "values": {"conductivity_W_per_m_K": 18, "conductivity_by_axis_W_per_m_K": {"a": 18, "b": 19, "c": 16}, "isotopically_pure_conductivity_W_per_m_K": 20, "conductivity_in_100_nm_grains_W_per_m_K": 14, "lattice_thermal_diffusivity_mm2_per_s": 5.3, "isochoric_heat_capacity_MJ_per_m3_K": 3.31, "heat_carriers": {"median_free_path_nm": 15, "median_speed_km_per_s": 2.6, "median_lifetime_ps": 7.0, "percent_of_heat_capacity_that_carries_half_the_heat": 7.2}, "frequency_below_which_heat_is_carried_cm-1": {"50%": 138, "90%": 218}, "percent_of_heat_by_frequency_cm-1": {"0 to 50": 13, "50 to 75": 12, "75 to 100": 8, "100 to 125": 10, "125 to 150": 12, "150 to 175": 10, "175 to 200": 14, "200 to 225": 12, "225 to 250": 6, "over 250": 1}, "percent_of_heat_by_branch": {"1": 14, "2": 14, "3": 21, "4": 7, "5": 4, "6": 3, "7 to 24": 38}, "modes_that_carry_the_most_heat": [{"branch": 3, "at": "q = (0, 0, 1/11)", "equivalent_wavevectors": 2, "frequency_cm-1": 45, "speed_km_per_s": 6.4, "lifetime_ps": 53, "percent_of_heat": 1.7}, {"branch": 3, "at": "q = (0, 1/11, 0)", "equivalent_wavevectors": 2, "frequency_cm-1": 41, "speed_km_per_s": 6.6, "lifetime_ps": 59, "percent_of_heat": 1.7}, {"branch": 3, "at": "q = (1/11, 1/11, 1/11)", "equivalent_wavevectors": 8, "frequency_cm-1": 70, "speed_km_per_s": 5.8, "lifetime_ps": 21, "percent_of_heat": 1.6}, {"branch": 3, "at": "q = (0, 1/11, 1/11)", "equivalent_wavevectors": 4, "frequency_cm-1": 59, "speed_km_per_s": 6.2, "lifetime_ps": 30, "percent_of_heat": 1.4}, {"branch": 3, "at": "q = (1/11, 1/11, 0)", "equivalent_wavevectors": 4, "frequency_cm-1": 57, "speed_km_per_s": 5.9, "lifetime_ps": 30, "percent_of_heat": 1.4}, {"branch": 3, "at": "q = (1/11, 0, 0)", "equivalent_wavevectors": 2, "frequency_cm-1": 48, "speed_km_per_s": 6.5, "lifetime_ps": 37, "percent_of_heat": 1.3}, {"branch": 3, "at": "q = (1/11, 0, 1/11)", "equivalent_wavevectors": 4, "frequency_cm-1": 60, "speed_km_per_s": 5.9, "lifetime_ps": 24, "percent_of_heat": 1.1}, {"branch": 2, "at": "q = (1/11, 1/11, 1/11)", "equivalent_wavevectors": 8, "frequency_cm-1": 42, "speed_km_per_s": 3.6, "lifetime_ps": 22, "percent_of_heat": 0.7}], "heat_capacity_weighted_anharmonic_linewidth_percent_of_frequency": 0.57, "cubic_forces_at_classical_thermal_displacements_percent_of_harmonic": 14, "four_phonon_percent_of_heat_carrying_phonons_scattering": 9, "tunnelling_percent_of_conductivity": 2}, "ground_state": {"method": "r²SCAN", "program": "dft", "energy_above_hull_meV_per_atom": 0, "magnetic_order": "none"}, "notes_on_the_results": {"notes": ["The conductivity would be 12% higher without four-phonon scattering, and 4% lower in the relaxation-time approximation.", "Our own correction for the longest sound waves, which phono3py's mesh samples poorly, gives 6% of the conductivity.", "A separate calculation of its harmonic spectrum, by frozen waves, found no imaginary mode at its own wavevectors.", "The remaining notes are on the crystal's structure and ground state.", "Learned potentials relaxed some other structures of this formula and put them higher, and DFT didn't calculate them, so one may still be lower."]}, "run_times": {"this_property": ["Drawing of randomly displaced supercells: 1 s on 4 vCPUs (AMD EPYC).", "r²SCAN single point, 144 runs: from 15 s (24 atoms, 4×4×4 k-mesh) to 89 s (40 atoms, 112 k-points) on 16 vCPUs (AMD EPYC), summing to 77 min.", "phono3py and FourPhonon, phonon Boltzmann transport with three-phonon scattering and randomly sampled four-phonon processes, after a fit of force constants to given forces (8 atoms, 1,331 three-phonon q-points): 4.6 min on 16 vCPUs (AMD EPYC).", "Together these used 22 vCPU-hours."]}}